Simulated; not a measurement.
{"material": "amorphous C₅₄B₄₆ at 2.838 g/cm³", "family": "covalent amorphous films", "design": {"base": "B", "second": "C", "second_percent": 54, "third": null, "third_percent": 0, "fourth": null, "fourth_percent": 0, "packing": 96}, "nominal_atomic_percent": {"B": 46.0, "C": 54.0}, "method": "One cell of this glass, which learned potentials quenched from the melt and DFT then relaxed. One cell's values scatter about the glass's. Springs hindered gas molecules from forming while it was hot, and where there is Si they also hinder any O from bonding to C or H. The density is an input. So fast a quench leaves far more dangling bonds than a real film has, and the composition may really crystallise or unmix. VASP then calculated the cells in r²SCAN+rVV10 at one k-point, without spin. A cell counts as relaxed if no force is over 0.15 eV/Å. A learned potential proposes how the ions follow a strain or a field, and directions in which it slides are pinned. That can leave one cell's modulus a fifth too high. The moduli are Voigt's averages, an upper bound. Neighbours are counted within 0.4 Å of the sum of their covalent radii but not across four-membered rings, and their means are over the atoms other than hydrogen. The mean bond length averages each kind of bond's median, and leaves out bonds to hydrogen. The formation energy is from the elements' crystals and molecules, whose runs had their own cutoff and k-meshes, with no correction. The electrons' responses are plain r²SCAN's. The spectrum is of independent electrons on a finer mesh, with the empty bands raised by HSE06's shift. The index is at 633 nm, from ε∞ in a finite field, with that spectrum's dispersion. A defect's absorption can pull a cell's index below √ε∞.", "check_against_measurements": {"summary": "Against measurements on deposited films, at their measured densities, this method's mean error, and its root-mean-square error in a change, were: Young's modulus 15% high and 31% (9 cases, and 4 with no value); index 31% high and 76% (10 cases, and 7 with no value); dielectric constant κ 4% low and 23% (13 cases, and 1 with no value). Over amorphous materials of all sorts, they were 1% high and 2% for 50 bond lengths, and 1% high and 13% for 53 coordination numbers. The index did no better than predicting no change. No formation energy or thermal conductivity was compared.", "properties": {"Young's modulus": {"bar": "missed, with an error in a change of 31%, against a bar of 22% and 143% for predicting no change", "least_change_taken_as_resolved": "37%"}, "dielectric constant κ": {"bar": "missed, with an error in a change of 23%, against a bar of 15% and 40% for predicting no change", "least_change_taken_as_resolved": "27%"}, "mean bond length": {"bar": "missed, with an error in a change of 2.7% among films, against a bar of 2% and 22% for predicting no change", "least_change_taken_as_resolved": "4%"}, "mean coordination number": {"bar": "missed, with an error in a change of 13% (15% among films), against a bar of 10% and 69% for predicting no change", "least_change_taken_as_resolved": "17%"}}, "failed": {"refractive index": "an error in a change of 76%, against a bar of 3.5% and 18% for predicting no change"}}, "atoms_in_the_cell": {"B": 46, "C": 54}, "density_g_per_cm3": 2.838, "mean_coordination": 4.4, "mean_bond_length_angstrom": 1.628, "formation_energy_ev_per_atom": 0.456, "pressure_gpa": 9.875, "hse06_gap_between_levels_at_gamma_ev": 0.798, "failures": ["It gave no elastic constants. The learned potential, which proposes the ions' moves, kept sliding into other minima.", "It gave no response to a field. Its ε∞ was very uneven or far too large, as a level in the gap can make it, and is left out."], "structure_from_the_learned_potential": {"cubic_cell_side_angstrom": 8.752, "positions_angstrom": {"B": [[1.401, 6.133, 5.462], [1.464, 2.835, 3.274], [8.232, 6.758, 1.769], [2.589, 7.468, 5.072], [5.977, 3.246, 2.957], [4.985, 4.666, 1.457], [0.125, 1.03, 8.627], [2.051, 1.958, 6.198], [4.388, 8.646, 4.446], [4.936, 4.975, 5.983], [6.667, 8.645, 2.719], [2.624, 2.194, 8.243], [6.007, 3.026, 6.543], [3.51, 3.004, 1.714], [2.195, 7.022, 6.698], [6.655, 6.761, 7.795], [8.125, 2.384, 7.736], [0.109, 6.918, 6.665], [5.104, 0.321, 2.804], [0.192, 2.464, 6.003], [7.515, 0.396, 6.393], [1.965, 0.121, 6.037], [5.946, 5.581, 0.379], [4.212, 0.656, 6.8], [3.655, 0.765, 3.153], [8.619, 2.753, 2.098], [2.019, 0.946, 3.439], [1.842, 6.128, 2.653], [0.151, 5.975, 0.371], [1.362, 1.698, 1.977], [6.613, 7.978, 4.348], [1.608, 4.79, 6.394], [7.059, 4.849, 7.816], [1.029, 2.476, 7.516], [7.351, 0.446, 1.163], [7.765, 1.172, 2.662], [4.454, 2.28, 2.983], [7.353, 2.285, 4.666], [4.967, 4.544, 8.19], [8.68, 5.318, 3.247], [3.363, 6.021, 3.488], [1.138, 1.266, 4.938], [2.869, 0.484, 1.247], [5.243, 8.494, 0.031], [1.065, 7.121, 1.443], [1.894, 5.678, 0.965]], "C": [[7.957, 5.097, 1.832], [8.098, 6.175, 7.797], [2.845, 4.269, 7.104], [2.574, 1.982, 0.977], [3.934, 2.167, 7.384], [3.917, 5.276, 7.335], [5.16, 6.405, 5.348], [7.428, 1.011, 7.787], [3.122, 4.488, 4.153], [7.379, 2.604, 3.12], [1.556, 8.521, 4.41], [8.707, 6.75, 5.141], [7.492, 3.482, 8.692], [6.498, 4.446, 6.34], [8.738, 1.286, 1.412], [8.488, 3.644, 5.121], [0.297, 7.795, 4.067], [1.792, 4.699, 4.831], [7.69, 5.781, 4.526], [0.554, 6.914, 2.921], [6.125, 7.232, 0.449], [4.029, 7.128, 4.614], [7.524, 4.609, 5.388], [0.707, 4.043, 4.069], [5.839, 5.984, 2.88], [8.519, 3.956, 0.997], [5.663, 7.305, 6.579], [5.85, 2.144, 5.244], [8.246, 1.046, 5.143], [3.987, 7.079, 1.46], [4.476, 5.986, 2.32], [7.969, 0.091, 3.889], [4.181, 8.505, 1.672], [1.074, 4.531, 0.351], [5.125, 3.018, 1.583], [1.11, 8.613, 8.355], [5.062, 3.003, 4.287], [4.117, 3.83, 5.108], [5.172, 2.966, 7.875], [1.084, 8.081, 7.073], [7.078, 7.687, 1.475], [6.315, 6.408, 4.211], [1.986, 8.09, 0.613], [2.903, 3.487, 3.032], [4.47, 7.936, 7.415], [3.447, 6.742, 7.66], [6.331, 1.017, 0.123], [3.297, 3.051, 6.268], [2.936, 6.807, 0.371], [1.596, 3.906, 7.895], [5.223, 0.755, 5.544], [5.968, 2.521, 0.322], [6.308, 8.416, 5.808], [6.528, 5.226, 1.915]]}}, "structure_relaxed_by_dft": {"cubic_cell_side_angstrom": 8.752, "positions_angstrom": {"B": [[1.36, 6.074, 5.435], [1.497, 2.699, 3.355], [8.194, 6.8, 1.742], [2.569, 7.285, 4.89], [5.967, 3.227, 2.977], [4.973, 4.629, 1.538], [0.169, 0.972, 8.585], [2.003, 2.0, 6.167], [4.46, 8.684, 4.43], [4.915, 4.977, 5.988], [6.663, 8.649, 2.729], [2.659, 2.125, 8.237], [5.961, 3.068, 6.557], [3.511, 2.981, 1.714], [2.232, 6.847, 6.679], [6.508, 6.721, 7.846], [8.157, 2.404, 7.786], [8.75, 6.995, 6.695], [5.116, 0.446, 2.785], [0.265, 2.489, 6.054], [7.493, 0.474, 6.35], [1.82, 0.213, 5.986], [5.913, 5.507, 0.418], [4.288, 0.694, 6.802], [3.614, 0.698, 3.089], [8.64, 2.856, 2.152], [2.009, 0.926, 3.456], [1.827, 6.192, 2.632], [0.12, 6.047, 0.377], [1.32, 1.705, 1.899], [6.632, 7.941, 4.368], [1.627, 4.924, 6.54], [7.067, 4.864, 7.806], [1.063, 2.484, 7.562], [7.301, 0.422, 1.163], [7.74, 1.16, 2.641], [4.399, 2.262, 3.05], [7.346, 2.283, 4.641], [4.904, 4.512, 8.262], [8.623, 5.374, 3.248], [3.293, 5.954, 3.459], [1.089, 1.333, 4.871], [2.96, 0.476, 1.169], [5.25, 8.588, 8.656], [1.08, 7.154, 1.428], [1.975, 5.705, 0.965]], "C": [[7.979, 5.133, 1.842], [8.02, 6.236, 7.845], [2.856, 4.279, 7.046], [2.573, 1.965, 0.974], [3.935, 2.171, 7.385], [3.984, 5.25, 7.346], [5.17, 6.378, 5.362], [7.464, 1.034, 7.752], [3.107, 4.461, 4.137], [7.408, 2.636, 3.079], [1.544, 8.499, 4.437], [8.679, 6.746, 5.184], [7.497, 3.492, 8.716], [6.497, 4.457, 6.372], [0.011, 1.143, 1.4], [8.452, 3.615, 5.157], [0.271, 7.784, 4.092], [1.785, 4.686, 4.752], [7.682, 5.768, 4.541], [0.525, 6.919, 2.927], [5.847, 7.216, 0.571], [4.056, 7.186, 4.724], [7.511, 4.601, 5.399], [0.727, 3.944, 4.13], [5.841, 5.923, 2.923], [8.541, 3.982, 1.013], [5.636, 7.319, 6.586], [5.883, 2.181, 5.255], [8.241, 1.049, 5.083], [4.317, 7.083, 1.317], [4.468, 5.991, 2.39], [7.952, 0.087, 3.883], [4.244, 8.575, 1.663], [1.106, 4.578, 0.369], [5.136, 2.993, 1.611], [1.2, 8.574, 8.324], [5.073, 3.026, 4.285], [4.126, 3.85, 5.122], [5.163, 2.965, 7.895], [1.195, 8.025, 7.021], [6.989, 7.695, 1.493], [6.311, 6.401, 4.233], [2.085, 8.061, 0.587], [2.92, 3.38, 3.06], [4.424, 7.957, 7.344], [3.468, 6.698, 7.643], [6.354, 1.031, 0.072], [3.285, 3.036, 6.243], [3.049, 6.79, 0.339], [1.549, 3.977, 7.865], [5.239, 0.795, 5.552], [5.989, 2.535, 0.328], [6.319, 8.417, 5.804], [6.544, 5.268, 1.913]]}}, "run_times": ["melt and quenches on learned NEPs in LAMMPS, and an anneal on PET-MAD-S 1.6, 6 runs (100 atoms): 4,880 to 7,063 s each on 4 vCPUs (AMD EPYC).", "r²SCAN+rVV10 relaxation in VASP, 6 runs (100 atoms): 437 to 1,464 s each on 16 vCPUs (AMD EPYC).", "r²SCAN response to a field in VASP, with no result: 3,375 s on 16 vCPUs (AMD EPYC).", "r²SCAN+rVV10 elastic constants in VASP, with no result, 3 runs: 273 to 906 s each on 16 vCPUs (AMD EPYC, Intel Xeon).", "HSE06 levels in VASP, 3 runs (100 atoms): 42 to 52 s each on 16 vCPUs (AMD EPYC, Intel Xeon).", "r²SCAN optical spectrum in VASP, 3 runs (100 atoms): 200 to 290 s each on 16 vCPUs (AMD EPYC).", "r²SCAN response to a field in VASP, 2 runs (100 atoms): 788 to 809 s each on 16 vCPUs (AMD EPYC).", "r²SCAN+rVV10 force constants in VASP, with no result: 191 s on 16 vCPUs (AMD EPYC).", "r²SCAN+rVV10 force constants in VASP (100 atoms): 616 s on 16 vCPUs (AMD EPYC).", "r²SCAN+rVV10 elastic constants in VASP, 2 runs (100 atoms): 651 to 965 s each on 16 vCPUs (AMD EPYC, Intel Xeon)."]}